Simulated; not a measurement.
{"formula": "Au8In3Ga2", "space_group": "C2/m", "property": "Mössbauer parameters", "of": {"nucleus": "197Au"}, "method": {"name": "r²SCAN", "program": "dft", "known_error": "Those of linear gold(I) were 11 to 38% too small, and those of square-planar gold(III) up to 1.9 mm/s off, most of all where the measured one is near zero."}, "notes": ["Spin–orbit coupling is left out, which can move the gradients at and beside Au and In. In our tests it moved some heavy elements' by next to nothing, and Bi's in Bi₂Se₃ by over half.", "The line was fitted to shifts from −1.47 to +2.45 mm/s, so one outside that range may be further off."], "values": {"sites": {"Au1": {"isomer_shift_mm_per_s": null, "quadrupole_splitting_mm_per_s": 1.24, "Vzz_1e21_V_per_m2": 11.3, "asymmetry": 0.46, "Vzz_axis": "at 58° to its shortest bond (to Ga)"}, "Au2": {"isomer_shift_mm_per_s": null, "quadrupole_splitting_mm_per_s": -0.78, "Vzz_1e21_V_per_m2": -7.19, "asymmetry": 0.31, "Vzz_axis": "towards a neighbouring Ga"}, "Au3": {"isomer_shift_mm_per_s": null, "quadrupole_splitting_mm_per_s": 1.86, "Vzz_1e21_V_per_m2": 17.3, "asymmetry": 0.31, "Vzz_axis": "at 76° to its shortest bond (to Ga)"}}}, "structure": {"cell": {"a": 10.74, "b": 8.766, "c": 5.624, "beta": 101.24}, "sites": [["Au", "4i", 0.1906, 0, 0.5791], ["Au", "4i", 0.464, 0, 0.7318], ["Au", "8j", 0.1809, 0.2291, 0.1908], ["In", "2a", 0, 0, 0], ["In", "4h", 0, 0.2241, 0.5], ["Ga", "4i", 0.3024, 0, 0.0537]], "relaxed_in": "r²SCAN", "starting_structure": "a calculated one from the Alexandria database"}, "ground_state": {"method": "r²SCAN", "program": "dft", "energy_above_hull_meV_per_atom": 54, "magnetic_order": "none"}, "notes_on_the_results": {"notes": ["The parameters are for atoms at rest. Velocities are for the γ ray of 77.3 keV. The splitting has the sign of eQVzz, for the ground level's tabulated quadrupole moment Q of +547 mb (Stone, IAEA, INDC(NDS)-0833, 2021). A site's number counts its element's sites in the structure's order.", "At Au1 the isomer shift comes out as +2.50 mm/s.", "At Au2 the isomer shift comes out as +2.22 mm/s.", "At Au3 the isomer shift comes out as +2.33 mm/s.", "By Löwdin's projections in the DFT code, Au1's d orbitals hold 9.69 electrons, and dxy + dx²−y² − (dxz + dyz)/2 − dz² is −0.03, with z along the axis of Vzz; Au2's d orbitals hold 9.66 electrons, and dxy + dx²−y² − (dxz + dyz)/2 − dz² is +0.03, with z along the axis of Vzz; Au3's d orbitals hold 9.67 electrons, and dxy + dx²−y² − (dxz + dyz)/2 − dz² is −0.07, with z along the axis of Vzz. These counts move charge from anions to cations, so they compare only between sites with like neighbours, and to about 0.03 electron. A positive imbalance makes Vzz more positive, but uneven p orbitals, which aren't counted, often outweigh it.", "The isomer shift is against a source in Pt, from the density at the nucleus by a straight line that is fitted to the measured shifts of 12 sites. It misses those by nearly a fifth of their range, so the shift isn't given as a value."]}, "run_times": {"this_property": ["r²SCAN single point with electric field gradients (13 atoms, 768 k-points): 39 s on 16 vCPUs (Intel Xeon).", "r²SCAN single point with electric field gradients on a coarser k-mesh as a check (13 atoms, 384 k-points): 2.6 min on 4 vCPUs (Intel Xeon).", "r²SCAN single point (13 atoms, 384 k-points): 31 s on 16 vCPUs (Intel Xeon).", "Together these used 29 vCPU-minutes."]}}